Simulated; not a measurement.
{"formula": "Ag2SnSe3", "space_group": "Imm2", "property": "electric field gradients and quadrupole couplings", "method": {"name": "r²SCAN+rVV10", "program": "dft", "known_error": "In our tests on 74 crystals, 83 quadrupole couplings of various elements lay typically 10% from the measured ones, and within 25% four times in five, though small ones can be far off."}, "notes": ["The gradients are for atoms at rest. Vzz is the tensor's principal value of largest size. A site's number counts its element's sites in the structure's order.", "Spin–orbit coupling is left out, which can move the gradients at and beside Sn. In our tests it moved some heavy elements' by next to nothing, and Bi's in Bi₂Se₃ by over half.", "The remaining notes are on the crystal's structure and ground state.", "r²SCAN+rVV10 puts Cu's and Ag's filled d levels too high, so such a compound's gap is typically 0.6 to 1.1 eV too narrow, and can close."], "caution": "Some of these results are doubtful; see the notes after them.", "structure": {"cell": {"a": 4.211, "b": 12.637, "c": 6.164}, "sites": [["Ag", "4d", 0, 0.3357, 0], ["Sn", "2a", 0, 0, 0.0333], ["Se", "2b", 0, 0.5, 0.2702], ["Se", "4d", 0, 0.1678, 0.2505]], "relaxed_in": "r²SCAN+rVV10", "starting_structure": "a calculated one from the Open Quantum Materials Database"}, "values": {"sites": {"Ag": {"Vzz_1e21_V_per_m2": 3.26, "asymmetry": 0.22, "Vzz_axis": "at 82° to its shortest bond (to Se)"}, "Sn": {"Vzz_1e21_V_per_m2": -12.5, "asymmetry": 0.42}, "Se1": {"Vzz_1e21_V_per_m2": -27.1, "asymmetry": 0.65}, "Se2": {"Vzz_1e21_V_per_m2": 29.9, "asymmetry": 0.15}}}, "ground_state": {"method": "r²SCAN+rVV10", "program": "dft", "energy_above_hull_meV_per_atom": 34, "magnetic_order": "none"}, "notes_on_the_results": {"notes": ["By Löwdin's projections, Ag's d orbitals hold 9.88 electrons, and dxy + dx²−y² − (dxz + dyz)/2 − dz² is 0.00, with z along the axis of Vzz. These counts move charge from anions to cations, so they compare only between sites with like neighbours, and to about 0.03 electron. A positive imbalance makes Vzz more positive, but uneven p orbitals, which aren't counted, often outweigh it.", "At Sn, Se1 and Se2, a coarser mesh of k-points may change the gradient by up to a quarter, or by 0.04 × 10²¹ V/m² where it is small.", "The remaining notes are on the crystal's structure and ground state.", "Another structure of this formula, one built by analogy in space group Cc, lies 16 meV per atom below the crystal."]}, "run_times": {"this_property": ["r²SCAN+rVV10 single point with electric field gradients, 2 runs (6 atoms): 20 s (1,125 k-points) and 40 s (2,560 k-points) on 16 vCPUs (Intel Xeon).", "r²SCAN+rVV10 single point (6 atoms, 540 k-points): 52 s on 4 vCPUs (Intel Xeon).", "Together these used 19 vCPU-minutes."]}}